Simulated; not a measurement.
{"formula": "KNaSn2I6", "space_group": "R3", "property": "relaxed structure and formation energy", "method": {"name": "r²SCAN+rVV10", "program": "our DFT code"}, "notes": ["A learned potential took the relaxation's first steps, and DFT finished it. No distortion of lower symmetry was looked for, except any that an order of spins or orbitals brings, so the crystal may be unstable against one.", "The values with spin–orbit coupling rest on a further run, with no atom moved. All the others leave it out. In our tests on six compounds, our DFT code and VASP differed by 0.01 eV per atom on average in the coupling's effect on the formation energy.", "The hull is built from a list of measured and predicted phases of these elements, in the same method. Most of those were relaxed by a learned potential and then loosely by DFT, which in a few left the potential's cell as it was.", "A label such as Sn1 counts that element's sites, in the structure's order.", "The formation energy is relative to bcc K, bcc Na, grey Sn and solid I₂.", "Our list of phases has no other structure of this formula, so none was compared.", "The gap of a halide in r²SCAN+rVV10 is typically 25 to 35% too narrow, by our tests.", "With spin–orbit coupling a gap in r²SCAN+rVV10 is usually too narrow, so it needn't be nearer the real one than the gap without."], "structure": {"cell": {"a": 8.119, "c": 21.912}, "sites": [["K", "3a", 0, 0, 0], ["Na", "3a", 0, 0, 0.4917], ["Sn", "3a", 0, 0, 0.2991], ["Sn", "3a", 0, 0, 0.8048], ["I", "9b", 0.0016, 0.3505, 0.5586], ["I", "9b", 0.0094, 0.6199, 0.0617]], "relaxed_in": "r²SCAN+rVV10", "before_relaxation": {"source": "a calculated one from the Alexandria database", "space_group": "R3", "cell": {"a": 8.298, "c": 22.152}, "sites": [["K", "3a", 0, 0, 0], ["Na", "3a", 0, 0, 0.4898], ["Sn", "3a", 0, 0, 0.2956], ["Sn", "3a", 0, 0, 0.8009], ["I", "9b", 0.0064, 0.3611, 0.5539], ["I", "9b", 0.0135, 0.6155, 0.057]]}}, "values": {"formation_energy_eV_per_atom": -0.913, "energy_above_hull_meV_per_atom": 37, "cohesive_energy_eV_per_atom": 2.68, "band_gap_eV": 1.44, "gap_is_direct": false, "least_direct_gap_eV": 1.46, "density_g_per_cm3": 4.23, "volume_Å3_per_atom": 41.69, "magnetic_order": "none", "formation_energy_with_spin_orbit_eV_per_atom": -0.895, "band_gap_with_spin_orbit_eV": 1.15, "least_direct_gap_with_spin_orbit_eV": 1.17, "dimensions_of_bonding": 3, "is_polar": true, "nearest_neighbours_Å": {"Sn–I": 3.08, "Na–I": 3.2, "K–I": 3.4}, "neighbours": {"K": "6 I (3 at 3.40 and 3 at 3.54 Å) [KI₆ octahedron, angles 80 to 105°]", "Na": "6 I (3 at 3.20 and 3 at 3.25 Å) [NaI₆ octahedron, angles 82 to 101°]", "Sn1": "6 I (3 at 3.11 and 3 at 3.24 Å) [SnI₆ octahedron, angles 82 to 95°]", "Sn2": "6 I (3 at 3.08 and 3 at 3.25 Å) [SnI₆ octahedron, angles 85 to 93°]", "I1": "2 Sn at 3.11 and 3.25 Å, 1 Na at 3.20 Å and 1 K at 3.54 Å", "I2": "2 Sn at 3.08 and 3.24 Å, 1 Na at 3.25 Å and 1 K at 3.40 Å"}, "lowest_mixture_of_other_formulas": [{"formula": "KSnI3", "space_group": "Pnma", "share_of_atoms": 0.5, "formation_energy_eV_per_atom": -0.997, "structure_is_from": "the Materials Project"}, {"formula": "SnI2", "space_group": "P3m1", "share_of_atoms": 0.3, "formation_energy_eV_per_atom": -0.523, "structure_is_by_analogy": true}, {"formula": "NaI", "space_group": "Fm-3m", "share_of_atoms": 0.2, "formation_energy_eV_per_atom": -1.472, "structure_is_from": "the Materials Project"}], "energy_above_that_mixture_meV_per_atom": 37}, "notes_on_the_results": {"notes": ["Through its 6 I, Na shares a face with 1 Sn, edges with 3 Sn, and corners with 3 Sn. Through its 6 I, Sn1 shares a face with 1 Na, and corners with 3 Na and 6 Sn (Sn–I–Sn 135 to 145°). Through its 6 I, Sn2 shares edges with 3 Na, and corners with 6 Sn (Sn–I–Sn 135 to 145°). That count leaves out K.", "No moments survive from a start with parallel spins.", "The band gap is indirect, from Γ to a point near k = (0, 0, 0.2). At their nearest, the two edges' k-points lie 0.06 Å⁻¹ apart. The least direct gap lies at a point near k = (0, 0, 0.05). Here k is in the reciprocal axes of the conventional cell."], "on_the_method": {"known_error": "On compounds with a large volume per atom in our tests, it missed measured formation enthalpies by 0.06 eV per atom and volumes by 1.7% on average. Its competing phases and elements may have used any of our builds. Put on one zero, their energies agreed within 0.13 meV per atom in nine of ten, but about one magnetic run in fifty ended in another state."}}, "run_times": {"relaxation_and_ground_state": ["The learned potential PET-MAD, first guess at the structure, which DFT may not use (10 atoms): 12 s on 4 vCPUs (AMD EPYC).", "Our DFT code, r²SCAN+rVV10 single point, 2 runs (10 atoms): 9 s (16 k-points) and 21 s (3×3×3 k-mesh, spin-polarised) on 4 vCPUs (Intel Xeon).", "Our DFT code, r²SCAN+rVV10 relaxation, 2 runs (10 atoms): 13 s (100 k-points, 2 steps) and 23 s (3×3×3 k-mesh, 10 steps) on 16 vCPUs (Intel Xeon).", "Our DFT code, r²SCAN+rVV10 single point with band energies (10 atoms, 3×3×3 k-mesh, bands at 43 k-points): 17 s on 16 vCPUs (Intel Xeon).", "Our DFT code, r²SCAN+rVV10 single point with band energies, 3 runs (10 atoms, 3×3×3 k-mesh): from 15 s (bands at 10 k-points) to 21 s (bands at 13 k-points) on 4 vCPUs (Intel Xeon), summing to 52 s.", "Our DFT code, r²SCAN+rVV10+SOC single point with band energies, 2 runs (10 atoms, 16 k-points): 13 s (bands at 11 k-points) and 19 s (with a search for the band edges over many further k-points) on 16 vCPUs (Intel Xeon).", "Together these used 29 vCPU-minutes."]}}